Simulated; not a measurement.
{"property": "how strain changes a hop's barrier", "host": "wurtzite ZnO", "formula": "ZnO", "defect": "an interstitial Fe", "symbol": "Fe_i", "method": "Plane-wave PAW DFT, in a supercell of 140 sites with one k-point away from Γ, Gaussian smearing of 0.01 eV and no symmetry, at 0 K and without vibrations, dispersion or spin–orbit coupling. The starts are the lowest form and the highest saddle of the lowest path for long-range travel that a search with elastic bands had found in r²SCAN, without strain and with an older build. r²SCAN relaxed the atoms to 0.005 eV/Å without strain, and to 0.01 at each strain of the series. The saddle, to twice those forces, came from a minimum-mode search that tested its curvature and order once but not its ends, and was mostly followed by relaxations across that mode and our own Newton steps along it. HSE06 and PBEsol each moved the atoms again, without strain. Each method has its own lattice and elastic constants, and its cutoff's middle is 570 eV in r²SCAN, 510 eV in HSE06 and 510 eV in PBEsol. Each relaxed cell was searched for lower electronic states, with an open shell's net spin held. A strained one starts from the unstrained structure and magnetic order, so another form may come lower under strain. Dipoles come from the stress less the perfect supercell's, averaged over the defect's own symmetry. Charged formation energies have Kumagai and Oba's correction, with r²SCAN's static permittivity and its slope in the strain. Their dipoles take the band edge's own slope, in place of the program's estimated offset. A barrier is a plain difference of energies.", "known_error": "This kind missed its check against measurements. The main methods missed five measured migration volumes, all small, by 93% of their mean size on average. Only one was in a host with a gap, germanium, where r²SCAN has the right sign but over twice the size. No saddle's anisotropy was checked. A migration volume can depend on the supercell's size, mostly in oxides and Ge. In r²SCAN a larger supercell changed 13 of 77 migration volumes by over 10% and 0.5 Å³, with a median of 19% among those. Ten of them were among the 32 in oxides, and two among the five in Ge.", "definitions": "Strain and stress are positive in tension. The conventional cell's a lies along x and its b in the plane of x and y, and tensors are listed as xx, yy, zz, yz, xz and xy. The elastic dipole is minus the formation energy's slope in the strain, with the atoms' chemical potentials fixed. The relaxation volume is that energy's slope in the pressure, where 1 Å³ is 6.24 meV/GPa. It's the crystal's change of volume at a fixed number of sites. An atom's listed neighbours are only its nearest, and may leave out bonds that are over about a tenth longer. A charged defect's values depend on where its electrons go, and have the Fermi level tied to the valence band's top unless they name the conduction band. Where a strain splits either edge, dipoles and slopes take its mean. The barrier is the saddle's energy over the lowest form's, which needn't lie beside it, and leaves out the defect's formation. The migration dipole is the saddle's less the mean over the lowest form's orientations, and a positive migration volume means that pressure raises the barrier. Under biaxial strain the crystal is a film on the named plane with a free face, and under uniaxial stress a bar along the named direction with free sides, both by linear elasticity. Slopes are for the printed orientation under each equivalent plane or direction. The series takes at each sign the one that lowers the energy most, as if the defect could turn, and does so for the form and the saddle separately, so it gives the easiest copy of this hop, which needn't be enough for long-range travel. The barrier's slopes hold only while a strain splits the lowest form's orientations by less than kT.", "notes": ["Another saddle on the path lay within 0.15 eV of this one, and could become the highest under strain.", "Another form lay within 0.15 eV of the lowest, and could fall below it under strain.", "This charge needn't be the stable one at a given Fermi level.", "Without strain, one such path runs only within one plane, or any equivalent one, and the search found none as low that spreads further.", "All the methods share a supercell and k-point that needn't have the host's symmetry. Where an unpaired electron has nearly equal orbitals to choose from, that can pick one or turn the dipole."], "host_crystal": {"space_group": "P6_3mc", "a_b_c_Å": {"r²SCAN": [3.236, 3.236, 5.211], "HSE06": [3.249, 3.249, 5.221], "PBEsol": [3.23, 3.23, 5.213]}, "volume_per_atom_Å3": {"r²SCAN": 11.81, "HSE06": 11.94, "PBEsol": 11.77}, "bulk_modulus_GPa": {"r²SCAN": 150, "HSE06": 145, "PBEsol": 145}, "elastic_constants_in_r²SCAN_GPa": {"C11": 210, "C12": 130, "C13": 113, "C33": 222, "C44": 38, "C66": 40}, "band_gap_eV": {"r²SCAN": 1.26, "HSE06": 2.52, "PBEsol": 0.72}, "gap_under_pressure_meV_per_GPa": {"r²SCAN": 10.3, "HSE06": 16.1, "PBEsol": 9.9}}, "lowest_form": {"charge": 2, "net_spin_μB": 4, "structure_in_r²SCAN": {"point_group_within_0.04_Å": "m", "in_words": "One Fe lies between the sites, with 1 O at 1.87 Å, 4 O at 2.21 to 2.23 Å and 5 Zn at 2.44 to 2.65 Å. One Zn lies between the sites, with 3 O at 1.85 to 1.99 Å, 1 O at 2.19 Å, 1 Fe at 2.44 Å and 1 Zn at 2.67 Å. A site of Zn, which in the perfect crystal has 4 neighbours at a mean 1.97 Å, is empty, with 2 O at 1.94 Å and 2 O at 2.19 to 2.21 Å from its middle. The largest moments, in μB, are 3.45 on Fe and 0.17 on O.", "nearest_atoms_Å": ["Zn 0.00 0.63 -0.89", "Fe 0.00 -1.03 0.90", "O 0.00 2.48 -0.78", "O 0.00 0.32 2.18", "O 1.55 -0.59 -0.61", "O -1.55 -0.59 -0.61", "O 0.00 0.44 -3.08", "O 1.55 -2.31 1.88", "O -1.55 -2.31 1.88", "Zn 1.77 -2.57 -0.14", "Zn -1.77 -2.57 -0.14", "Zn 1.76 -0.50 2.80", "Zn -1.76 -0.50 2.80", "Zn 0.00 2.49 -2.81"]}, "Bader_charges_and_volumes_in_r²SCAN": "Fe +1.28 e and 9.4 Å³; Zn +1.22 e and 10.5 Å³; the perfect host's O -1.29 e and 13.1 Å³; the perfect host's Zn +1.29 e and 10.5 Å³", "elastic_dipole_eV": {"r²SCAN": [16.4, 16.7, 13.7, 0.8, 0.0, 0.0], "HSE06": [15.6, 15.8, 12.5, 0.7, 0.0, 0.0], "PBEsol": [15.5, 16.3, 13.1, 0.8, 0.0, 0.0]}, "relaxation_volume_Å3": {"r²SCAN": 16.6, "HSE06": 16.1, "PBEsol": 16.5}, "relaxation_volume_with_the_Fermi_level_at_the_conduction_band_Å3": {"r²SCAN": 19.9, "HSE06": 21.3, "PBEsol": 19.6}}, "saddle": {"charge": 2, "net_spin_μB": 4, "structure_in_r²SCAN": {"point_group_within_0.04_Å": "1", "in_words": "One Fe lies between the sites, with 2 O at 1.81 to 1.86 Å, 1 O at 2.10 Å and 3 Zn at 2.42 to 2.61 Å. One Zn lies between the sites, with 2 O at 1.85 to 1.91 Å, 1 Fe at 2.42 Å and 2 Zn at 2.61 to 2.66 Å. A site of Zn, which in the perfect crystal has 4 neighbours at a mean 1.97 Å, is empty, with 2 O at 2.00 Å and 2 O at 2.27 to 2.33 Å from its middle. The host's other largest moves are Zn by 0.44 Å, O by 0.37 Å and O by 0.30 Å. The largest moments, in μB, are 3.42 on Fe, 0.16 on O, 0.13 on O and 0.10 on O.", "nearest_atoms_Å": ["Zn 0.33 0.82 0.80", "Fe -0.46 -0.66 -0.94", "O 0.12 -2.35 -0.69", "O 0.13 -0.08 2.41", "O -1.48 0.83 -0.49", "O 1.73 0.85 -0.49", "O 0.08 -0.23 -2.92", "Zn 0.16 -2.34 -2.79", "Zn -1.63 0.89 -2.70", "Zn 1.85 2.82 0.07", "Zn 1.88 0.78 2.97"]}, "Bader_charges_and_volumes_in_r²SCAN": "Fe +1.24 e and 11.4 Å³; Zn +1.17 e and 10.4 Å³", "elastic_dipole_eV": {"r²SCAN": [17.7, 20.3, 16.8, 0.3, 0.3, -0.7], "HSE06": [16.9, 20.6, 15.8, 0.9, 0.5, -1.0], "PBEsol": [17.8, 18.4, 17.6, -0.4, 0.1, -0.4]}, "relaxation_volume_Å3": {"r²SCAN": 19.5, "HSE06": 19.5, "PBEsol": 19.8}, "relaxation_volume_with_the_Fermi_level_at_the_conduction_band_Å3": {"r²SCAN": 22.8, "HSE06": 24.7, "PBEsol": 22.9}}, "hop": {"largest_moves_between_its_ends": "Fe by (-1.4, -0.7, -0.4) Å and Zn by (0.1, -1.4, -0.7) Å", "barrier_eV": {"r²SCAN": 0.3, "HSE06": 0.46, "PBEsol": 0.19}, "migration_dipole_eV": {"r²SCAN": [1.2, 3.8, 3.1, 0.3, 0.3, -0.7], "HSE06": [1.2, 4.9, 3.2, 0.9, 0.5, -1.0], "PBEsol": [1.9, 2.5, 4.5, -0.4, 0.1, -0.4]}, "migration_volume_Å3": {"r²SCAN": 2.9, "HSE06": 3.4, "PBEsol": 3.3}, "slopes_of_the_barrier": {"meV_per_%_of_biaxial_strain": {"(0 0 1)": {"r²SCAN": -19, "HSE06": -30, "PBEsol": 1}}, "meV_per_%_of_strain_under_uniaxial_stress": {"[1 0 0]": {"r²SCAN": 14, "HSE06": 18, "PBEsol": 4}, "[1 1 0]": {"r²SCAN": -5, "HSE06": -9, "PBEsol": 3}, "[0 1 0]": {"r²SCAN": -24, "HSE06": -34, "PBEsol": -7}}}, "classical_rates_with_an_assumed_prefactor_of_1e13_per_s": {"at_400_°C": {"log10_of_hops_per_s": {"r²SCAN": 10.8, "HSE06": 9.6, "PBEsol": 11.6}, "factor_at_1_GPa_of_pressure": {"r²SCAN": 0.73, "HSE06": 0.69, "PBEsol": 0.7}, "range_of_the_methods_in_decades": 2.0}}}, "agreement_of_the_methods": "Each of the defect's volumes and slopes has 3 methods. Of the 9 that aren't close to zero, they differ on the sign of 2 (the biaxial slope for the barrier on (0 0 1) and the uniaxial slope for the barrier on [1 1 0]), and their range is a median 16% of the largest size.", "series_in_r²SCAN": {"hydrostatic_pressure": {"volume_change_%": [-1.5, 0.0, 1.5], "pressure_GPa": [2.33, 0.0, -2.17], "lowest_form": {"mean_distance_from_Fe_to_its_1_nearest_O_Å": [1.871, 1.87, 1.87]}, "saddle": {"mean_distance_from_Fe_to_its_2_nearest_O_Å": [1.832, 1.835, 1.838]}, "barrier_eV": [0.34, 0.3, 0.26]}, "biaxial_strain_on_(0 0 1)": {"strain_%": [-2.0, -1.0, 0.0, 1.0, 2.0], "stress_GPa": [-4.6, -2.27, 0.0, 2.19, 4.27], "volume_change_per_unit_strain": 0.98, "lowest_form": {"mean_distance_from_Fe_to_its_1_nearest_O_Å": [1.858, 1.864, 1.87, 1.877, 1.884]}, "saddle": {"mean_distance_from_Fe_to_its_2_nearest_O_Å": [1.823, 1.828, 1.835, 1.842, 1.85]}, "barrier_eV": [0.327, 0.317, 0.3, 0.28, 0.258]}, "uniaxial_stress_along_[1 0 0]_unless_another_is_named": {"strain_%": [-1.0, 0.0, 1.0], "stress_GPa": [-1.21, 0.0, 1.18], "volume_change_per_unit_strain": 0.26, "lowest_form": {"direction": ["[1 0 0]", null, "[1 1 0]"], "mean_distance_from_Fe_to_its_1_nearest_O_Å": [1.867, 1.87, 1.871]}, "saddle": {"direction": ["[1 0 0]", null, "[0 1 0]"], "mean_distance_from_Fe_to_its_2_nearest_O_Å": [1.836, 1.835, 1.839]}, "barrier_eV": [0.288, 0.3, 0.276]}}, "run_times": ["r²SCAN relaxation and search for lower states of the perfect supercell, in the DFT code (140 atoms): 112 s on 8 vCPUs (AMD EPYC).", "r²SCAN relaxation and search for lower states, in the DFT code (141 atoms): 289 s on 8 vCPUs (AMD EPYC).", "r²SCAN relaxations and searches for lower states under strain of the perfect supercell, in the DFT code, 5 runs (140 atoms): 156 to 310 s each on 8 vCPUs (AMD EPYC).", "r²SCAN relaxations and searches for lower states under strain, in the DFT code (141 atoms): 1,553 s on 8 vCPUs (AMD EPYC).", "r²SCAN saddle search and search for lower states, in the DFT code (141 atoms): 1,703 s on 8 vCPUs (Intel Xeon).", "r²SCAN saddle searches and searches for lower states under strain, in the DFT code (141 atoms): 10,361 s on 8 vCPUs (Intel Xeon).", "HSE06 relaxation and search for lower states of the perfect supercell, in the DFT code (140 atoms): 24 s on one H200.", "HSE06 relaxation and search for lower states, in the DFT code (141 atoms): 36 s on one H100.", "HSE06 saddle search and search for lower states, in the DFT code (141 atoms): 45 s on one H100.", "PBEsol relaxation and search for lower states of the perfect supercell, in the DFT code (140 atoms): 54 s on 8 vCPUs (AMD EPYC).", "PBEsol relaxation and search for lower states, in the DFT code (141 atoms): 211 s on 8 vCPUs (AMD EPYC).", "PBEsol saddle search and search for lower states, in the DFT code (141 atoms): 3,799 s on 8 vCPUs (Intel Xeon)."]}